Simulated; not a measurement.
{"formula": "Ba6PtCu", "space_group": "R-3", "property": "electric field gradients and quadrupole couplings", "method": {"name": "r²SCAN", "program": "dft", "known_error": "These runs use the DFT code's usual PAW data, as the ground state did."}, "notes": ["The gradients are for atoms at rest. Vzz is the tensor's principal value of largest size. A coupling is the size of eQVzz/h, for the isotope's tabulated quadrupole moment Q (Stone, IAEA, INDC(NDS)-0833, 2021).", "Spin–orbit coupling is left out, which can move the gradients at and beside Pt. In our tests it moved some heavy elements' by next to nothing, and Bi's in Bi₂Se₃ by over half.", "We haven't compared a gradient at Pt with measurement, so the known error doesn't cover it.", "The gradients are those of the magnetic state, whose order, uneven filling of the orbitals or slight distortion can give a site a gradient or an asymmetry that the structure's symmetry forbids. Where it makes a site's atoms differ, the largest is given. An NQR line leaves out the hyperfine field of that order, which would split it.", "The remaining notes are on the crystal's structure and ground state.", "r²SCAN can give a metal moments that are too large, or that the real one lacks, and can choose the wrong order."], "caution": "Some of these results are doubtful; see the notes after them.", "values": {"sites": {"Ba": {"Vzz_1e21_V_per_m2": -7.23, "asymmetry": 0.34, "isotope": "137Ba", "quadrupole_coupling_size_MHz": 41.3, "highest_NQR_line_MHz": 21.0}, "Pt": {"Vzz_1e21_V_per_m2": 1.25, "asymmetry": 0.0, "Vzz_axis": "along c"}, "Cu": {"Vzz_1e21_V_per_m2": 0.54, "asymmetry": 0.0, "isotope": "63Cu", "quadrupole_coupling_size_MHz": 2.9, "highest_NQR_line_MHz": 1.45}}}, "structure": {"cell": {"a": 7.942, "c": 22.65}, "sites": [["Ba", "18f", 0.0079, 0.325, 0.0813], ["Pt", "3a", 0, 0, 0], ["Cu", "3b", 0, 0, 0.5]], "relaxed_in": "r²SCAN", "starting_structure": "a calculated one from the Alexandria database"}, "ground_state": {"method": "r²SCAN", "program": "dft", "energy_above_hull_meV_per_atom": null, "magnetic_order": "ferromagnetic", "kind_of_order_is_decided_in_this_method": false}, "notes_on_the_results": {"notes": ["The gradient at Pt is what is left of large parts that cancel.", "At Ba and Cu, a coarser mesh of k-points may change the gradient by up to a quarter, or by 0.04 × 10²¹ V/m² where it is small.", "The remaining notes are on the crystal's structure and ground state.", "The magnetic order is undecided, since no order with opposed spins was tried.", "We don't give the energy above the hull and the band gap with spin–orbit coupling, which are in doubt."]}, "run_times": {"this_property": ["r²SCAN single point with electric field gradients (8 atoms, 11×11×11 k-mesh, spin-polarised): 3.6 min on 16 vCPUs (Intel Xeon).", "r²SCAN single point with electric field gradients on a coarser k-mesh as a check (8 atoms, 448 k-points, spin-polarised): 2.9 min on 16 vCPUs (Intel Xeon).", "Together these used 1.7 vCPU-hours."]}}